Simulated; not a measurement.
{"formula": "TbCu4In", "space_group": "F-43m", "property": "Seebeck coefficient against doping and temperature", "of": {"carriers": "electrons"}, "method": {"name": "Boltzmann equation at a constant relaxation time, on r²SCAN's bands with spin–orbit coupling", "program": "VASP 6.6.1 and BoltzTraP2 26.3.1", "known_error": "In our tests on six undoped semimetals at 300 K, it had the wrong sign in four, and missed the measured coefficients by 9 to 177 μV/K. In later tests with our DFT code on ScAs and WSi₂, whose bands overlap by over 1 eV, it had the right signs, and missed their small coefficients by up to 7 μV/K. Our only test on a doped crystal whose bands overlap by over 0.1 eV in r²SCAN was Cu₃SbSe₄, which is really a semiconductor, and there it missed measured coefficients by up to 340 μV/K."}, "notes": ["The bands are VASP's, with its own PAW files, since our DFT code can't give spin–orbit coupling with the PAW files that we made to hold 4f in the core. So their gap without the coupling can differ from the ground state's.", "BoltzTraP2 interpolated the bands from 510 k-points that symmetry leaves distinct, and misses further points near the edges by about 2 meV.", "Each mass is that of one parabolic band with as many electrons and the same conductivity or Seebeck coefficient. Those are of the electrons alone, and count the undoped crystal's own among them.", "While one sign of carrier conducts, the coefficient depends on how the relaxation time changes with energy, and not on its length. The second set of values has scattering in proportion to the density of states, which in doped crystals missed measurements by more, nearly always falling short, and sometimes had the wrong sign. Among undoped semimetals it had the measured sign in CoSi, NbP, NbAs, TaAs and ScAs, but on r²SCAN's bands not in Fe₂VAl.", "Doping only moves the Fermi level in the static crystal's bands, which is crude at 10²¹ per cm³. Phonon drag and polarons are left out, and whether the crystal can be so doped or so heated isn't calculated.", "The remaining notes are on the crystal's structure and ground state.", "Tb is calculated as trivalent, with its 4f electrons held in the core, so their moment and levels are left out. Its PAW file is pslibrary's, regenerated with an added f projector that was set by agreement with VASP."], "caution": "Some of these results are doubtful; see the notes after them.", "structure": {"cell": {"a": 7.178}, "sites": [["Tb", "4a", 0, 0, 0], ["Cu", "16e", 0.6245, 0.6245, 0.6245], ["In", "4c", 0.25, 0.25, 0.25]], "relaxed_in": "r²SCAN", "starting_structure": "a calculated one from the Materials Project"}, "values": {"net_doping_per_cm3": [1e+18, 1e+19, 1e+20, 1e+21], "seebeck_coefficient_microvolt_per_K": {"300 K": [11, 7, -28, -31], "600 K": [6, 2, -33, -59], "900 K": [3, 0, -28, -82]}, "seebeck_coefficient_with_scattering_by_density_of_states_microvolt_per_K": {"300 K": [-98, -95, -38, 4], "600 K": [-71, -68, -38, 28], "900 K": [-46, -44, -28, 37]}, "conductivity_over_relaxation_time_1e18_per_ohm_m_s": {"300 K": [19, 19, 22, 85], "600 K": [25, 25, 27, 84], "900 K": [34, 34, 35, 81]}, "undoped_seebeck_coefficient_microvolt_per_K": {"300 K": 11, "600 K": 7, "900 K": 3}, "undoped_seebeck_coefficient_with_scattering_by_density_of_states_microvolt_per_K": {"300 K": -98, "600 K": -71, "900 K": -46}, "undoped_conductivity_over_relaxation_time_1e18_per_ohm_m_s": {"300 K": 19, "600 K": 25, "900 K": 34}, "undoped_carriers_of_each_sign_per_cm3": {"300 K": 6.7e+19, "600 K": 9.9e+19, "900 K": 1.6e+20}, "fermi_level_above_the_conduction_band_bottom_eV": {"300 K": [0.2, 0.21, 0.27, 0.59], "600 K": [0.24, 0.24, 0.29, 0.58], "900 K": [0.27, 0.27, 0.31, 0.55]}, "conductivity_mass_in_electron_masses": {"300 K": [0.13, 0.13, 0.14, 0.33], "600 K": [0.15, 0.15, 0.16, 0.34], "900 K": [0.19, 0.19, 0.2, 0.35]}, "seebeck_mass_in_electron_masses": {"300 K": [0.28, 0.28, 0.29, 1.0], "600 K": [0.31, 0.31, 0.34, 1.0], "900 K": [0.42, 0.42, 0.46, 0.99]}, "highest_power_factor_over_relaxation_time_1e10_W_per_m_K2_s": {"300 K": 8.2, "600 K": 29, "900 K": 55}, "doping_at_that_power_factor_per_cm3": {"300 K": 1e+21, "600 K": 1e+21, "900 K": 1e+21}, "seebeck_coefficient_at_that_power_factor_microvolt_per_K": {"300 K": -31, "600 K": -59, "900 K": -82}, "overlap_of_these_bands_eV": 0.22}, "ground_state": {"method": "r²SCAN", "program": "our DFT code", "energy_above_hull_meV_per_atom": 0, "magnetic_order_without_4f_moments": "none"}, "notes_on_the_results": {"notes": ["The undoped crystal's own electrons and holes change the coefficient by 10 μV/K or more up to 10²⁰ per cm³ at 300 K, up to 10²⁰ at 600 K and up to 10²⁰ at 900 K, and the second set's often at heavier doping and lower temperature too. Those values, of which some even have their sign reversed, hang on the overlap, and on giving electrons and holes the same relaxation time. r²SCAN can close a real gap. In our DFT code and without spin–orbit coupling, HSE06 gives these bands no gap.", "The bands have an overlap of 0.22 eV, against an overlap of 0.22 eV without spin–orbit coupling. A narrow gap or an overlap can change much with the method, and these results with it. The 4f electrons of Tb are held in the core. That leaves out their moments, which would scatter the carriers, and their levels, which may lie in the gap and trap them.", "Within 0.3 eV of their bottom, the conduction bands have minima at X (3 valleys). Valleys with a barrier of under 15 meV between them count as one.", "If the real crystal has a gap, even HSE06 may leave it too narrow or closed, since the structure was relaxed without one, which can move the bonds that set it.", "The undoped values hang on the overlap, and the coefficient above all on the assumption that electrons and holes have the same relaxation time. At 300, 600 and 900 K the two sets disagree even in its sign, so the bands alone don't settle it.", "The highest power factor is sought among the dopings of 10¹⁷ to 10²¹ per cm³ that give the coefficient the carriers' own sign, and leave the Fermi level within 0.5 eV of the overlap. At 300, 600 and 900 K it is still rising at one of those limits. At 300, 600 and 900 K its coefficient is under 100 μV/K in size, so the carriers' own conduction of heat would leave a poor thermoelectric."]}, "run_times": {"this_property": ["VASP, r²SCAN single point, 2 runs (6 atoms): 45 s (4×4×4 k-mesh, light settings) and 1.7 min (8×8×8 k-mesh) on 4 vCPUs (AMD EPYC).", "VASP, r²SCAN single point with band energies (6 atoms, 8×8×8 k-mesh, bands at 215 k-points): 6.0 min on 4 vCPUs (AMD EPYC).", "VASP, r²SCAN+SOC single point with band energies, 4 runs (6 atoms, 8×8×8 k-mesh): from 6.2 min (bands at 22 k-points) to 20 min (bands at 253 k-points) on 16 vCPUs, summing to 53 min.", "BoltzTraP2, band interpolation and Boltzmann transport (6 atoms, 10 bands, 510 irreducible k-points): 25 s on 4 vCPUs (AMD EPYC).", "BoltzTraP2, band interpolation and search for valleys (6 atoms, 10 bands, 510 irreducible k-points): 19 s on 4 vCPUs (AMD EPYC).", "Together these used 15 vCPU-hours."]}}